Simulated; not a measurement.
{"formula": "TiMnGa4", "space_group": "P4/mmm", "property": "magnetic moments under pressure", "method": {"name": "r²SCAN, from cells of slightly less and more volume with the shape and atoms relaxed, at 0 K", "program": "dft", "known_error": "In our tests of r²SCAN on three strongly magnetic metals, the net moment's fall with pressure was within 12% of the measured one in two of them, but three times too small in YFe₂, and in 29 crystals whose d ln m/d ln V was 1 or more, another meta-GGA found no magnetic order in half, and typically differed by a factor of two in the rest."}, "notes": ["The remaining notes are on the crystal's structure and ground state.", "r²SCAN can give a metal moments that are too large, or that the real one lacks, and can choose the wrong order."], "values": {"log_moment_slope_with_log_volume": 3.06, "hydrostatic_bulk_modulus_GPa": 88.7}, "structure": {"cell": {"a": 4.398, "c": 5.368}, "sites": [["Ti", "1a", 0, 0, 0], ["Mn", "1b", 0, 0, 0.5], ["Ga", "4i", 0, 0.5, 0.2615]], "relaxed_in": "r²SCAN", "starting_structure": "a calculated one from the Alexandria database"}, "ground_state": {"method": "r²SCAN", "program": "dft", "energy_above_hull_meV_per_atom": 125, "magnetic_order": "antiferromagnetic"}, "notes_on_the_results": {"notes": ["With 2% less and more volume (steps of 0.02 in ln V), and the shape and atoms relaxed, in the same magnetic order, the pressure changes by +1.87 and −1.68 GPa, which is a bulk modulus of 88.7 GPa. Each 1% of volume changes a by 0.39% and c by 0.22%.", "The integral of the spin density's size, which is 0.40 μB per atom, changes by −6.16% when squeezed and by +6.10% when stretched, so d ln m/d ln V is 3.06."]}, "run_times": {"this_property": ["r²SCAN relaxation in a fixed cell, 5 runs (12 atoms, 432 k-points, spin-polarised): from 13 s (2 steps) to 37 s (3 steps) on 16 vCPUs, summing to 2.0 min."]}}